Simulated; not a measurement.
{"step": "CH3I* → CH3* + I*", "face": "RhAl(110)", "about": "Part of a network of reactions for the thermal atomic layer deposition of RhAl on itself. The slab was cut from the crystal at rev-vdW-DF2's lattice (a = 2.990 Å), and is 6.4 Å thick, with its lowest 50% of atoms held and Al and Rh outermost. In rev-vdW-DF2 it had the lowest surface energy of 8 endings of 5 low-index faces that aren't polar, each in its smallest cell, at chemical potentials midway between those of the film's equilibria with its two neighbouring solids. In rev-vdW-DF2's tests of this slab with Cl, CO and an adatom, a finer k-mesh than the energies' moved an energy of adsorption by up to 0.04 eV (2.3%), a wider cell (where the site was the same) by 0.009 eV (0.5%), and more held layers by 0.06 eV (3.7%), where the percentages are of those energies' mean size.", "method": "Plane-wave PAW DFT in our DFT code. rev-vdW-DF2 made the structures and vibrations, from starts that learned potentials proposed, and r²SCAN+rVV10, optB88-vdW and RPBE are single points on those structures. optB88-vdW is close kin to rev-vdW-DF2, so their agreement shows little, and RPBE has no dispersion, so it binds large fragments too weakly. A star marks what is adsorbed. Each fragment is alone in its cell on a clean face, where a film that grows is crowded and rough. Energies are electronic, with no zero-point energy unless they say so. The slab is Al32Rh32, with its lowest 32 atoms held, in a cell of 1.01 nm² by 25 Å, with a dipole correction. Its k-mesh is 2×2 shifted for structures and 3×3 for energies, which are extrapolated from a Gaussian smearing of 0.2 eV. Each energy had a search for lower electronic states. rev-vdW-DF2's also tested for a magnet, and the other methods have spin only where it found one. Wavenumbers are with the slab held still, so by the reduced mass the stretch of a bond to one of its atoms is too low, by up to about half where that atom is much the lighter. Reactants and products are each at their lowest found, and apart, from runs that aren't among those timed here. Free molecules and solids were relaxed in rev-vdW-DF2 too, in cells and meshes of their own, and each method has one cutoff for them and the slab. Atoms count as bonded within 1.22 times the sum of their covalent radii plus 0.1 Å, and hollows of different stacking aren't told apart.", "search": "The learned potential PET-MAD began 18 scans and 40 guesses with the bonds half made, and refined the lowest, which it also tried at 24 other places. Another learned potential climbed from 32 copies of the lowest tops. DFT tried 4 of the lowest paths, and a lower one may exist. Moves between sites and conformers are taken to be faster than the step. One calculator jumped between all these structures, which is the likely cause of any warning on its trajectory's energy.", "known_errors": ["Against 15 barriers of small molecules on Ru, Rh, Ir and NiAl, derived from measurements (three are those of functionals that match molecular beams, one of them RPBE), the mean absolute error was 0.41 eV (46% of the mean size) in rev-vdW-DF2, 0.50 (55%) in r²SCAN+rVV10, 0.35 (39%) in optB88-vdW and 0.16 (18%) in RPBE. On average rev-vdW-DF2 put the 7 from the gas 0.56 eV (77%) too low, the 5 splittings on the surface 0.29 eV (31%) too low and the 3 recombinations 0.28 eV (22%) too high. In rev-vdW-DF2, 29 differences between them of over 0.2 eV (0.87 on average) were 58% off, and 86% had the right sign. So rev-vdW-DF2 missed our pass mark (0.2 eV and 25%, with differences under 50% off and 85% right in sign). RPBE met it. Trends between faces are barely tested. No measured case had a halogen, a precursor or a large ligand, or was on Mo or a silicide.", "A random 162 steps were searched again on PET-MAD alone, about three times as hard and from another seed. In rev-vdW-DF2 its top was over 0.1 eV lower (about 14% of a typical barrier) in 24, and that much higher in 11. Only 10 of the lower ones were converged saddles that lead to the products, and those were at most 0.5 eV lower.", "As a test of the program alone, VASP made r²SCAN+rVV10 single points on the same structures for 1099 steps of smaller fragments without spin. Its barriers differed from our DFT code's by a mean 0.004 eV (0.6% of their mean size), and by at most 0.03."], "outcome": "The top is a saddle that was converged on DFT's forces, with a negative curvature along its mode. DFT relaxations from its two sides gave the structures before and after it. Those could stop at 0.05 eV/Å, so either may be a shelf and no true minimum.", "top_above_the_reactants_eV": {"rev-vdW-DF2": 0.69, "r²SCAN+rVV10": 0.6, "optB88-vdW": 0.68, "RPBE": 0.8, "range": "0.20 eV, 29% of their mean size (0.09 eV without RPBE)"}, "top_above_the_free_molecule_eV": {"rev-vdW-DF2": -0.23, "r²SCAN+rVV10": -0.45, "optB88-vdW": -0.24, "RPBE": 0.52, "range": "0.97 eV, 269% of their mean size (0.22 eV without RPBE)", "signs": "differ, but only by RPBE's"}, "reaction_energy_eV": {"rev-vdW-DF2": -1.21, "r²SCAN+rVV10": -1.43, "optB88-vdW": -1.12, "RPBE": -0.94, "range": "0.49 eV, 42% of their mean size (0.31 eV without RPBE)", "signs": "agree"}, "rates": {"about": "By transition-state theory, at kT/h over the highest in free energy of the top and the two sides, with no tunnelling, diffusion or count of equivalent paths. Where two fragments meet, a constant is per site, and is to be multiplied by both coverages. The adsorbate's atoms vibrate harmonically on a rigid slab, with imaginary modes and those under 50 cm⁻¹ raised to that, which understates the entropy of what is loosely bound.", "°C": [200, 300, 400], "forward": {"rev-vdW-DF2_zero_point_change_to_the_top_eV": -0.09, "rev-vdW-DF2_prefactor_over_the_top_at_300_°C_per_s": "4.7e+12", "log10_rate_constant_per_s": {"rev-vdW-DF2": [6.2, 7.4, 8.2], "r²SCAN+rVV10": [7.2, 8.2, 8.9], "optB88-vdW": [6.3, 7.5, 8.3], "RPBE": [5.0, 6.4, 7.4], "range": [2.2, 1.8, 1.5], "range_without_RPBE": [1.0, 0.8, 0.7]}}, "backward": {"rev-vdW-DF2_zero_point_change_to_the_top_eV": -0.02, "rev-vdW-DF2_prefactor_over_the_top_at_300_°C_per_s": "3.5e+13", "log10_rate_constant_per_s": {"rev-vdW-DF2": [-6.5, -3.0, -0.4], "r²SCAN+rVV10": [-7.8, -4.0, -1.4], "optB88-vdW": [-5.4, -2.1, 0.3], "RPBE": [-4.9, -1.6, 0.7], "range": [2.9, 2.4, 2.1], "range_without_RPBE": [2.4, 1.9, 1.7]}}, "from_the_gas": {"about": "Of an ideal gas that is trapped at every collision, and then either leaves or takes this step, on 15 sites a nm².", "collisions_per_site_and_s_at_10_Pa": [6800.0, 6200.0, 5700.0], "log10_chance_per_collision": {"rev-vdW-DF2": [-0.3, -0.4, -0.5], "r²SCAN+rVV10": [0.0, 0.0, 0.0], "optB88-vdW": [-0.2, -0.4, -0.5], "RPBE": [-7.9, -6.9, -6.1], "range": [7.9, 6.9, 6.1], "range_without_RPBE": [0.3, 0.4, 0.5]}}}, "in_rev-vdW-DF2": {"apart": {"CH3I*": "I to 1 Rh", "CH3*": "C to 1 Al and 2 Rh", "I*": "I to 1 Al and 2 Rh"}, "along_the_path": {"before": {"eV_against_the_top_on_the_structures_mesh": -0.68, "parting_C1–I5_Å": 2.19, "bonded": "I to 1 Rh"}, "top": {"eV_against_the_top_on_the_structures_mesh": 0.0, "parting_C1–I5_Å": 2.9, "bonded": "I to 1 Al and 2 Rh"}, "after": {"eV_against_the_top_on_the_structures_mesh": -1.83, "parting_C1–I5_Å": 4.6, "bonded": "C to 1 Rh; I to 1 Al and 2 Rh"}}, "at_the_top": {"bonds_to_the_slab_Å": {"I5–Rh(s)": [2.74, 2.96], "I5–Al(s)": [3.04]}, "own_bonds_Å": {"C1–H2": 1.08, "C1–H3": 1.09, "C1–H4": 1.09}, "bader_charge_e": -0.24, "bader_charges_e": {"C1": -0.14, "H2": 0.05, "H3": 0.05, "H4": 0.02, "I5": -0.21}, "work_function_eV": {"clean": 5.05, "with_it": 4.78}, "d_band_centre_of_the_bonded_atoms_when_clean_eV": -1.61, "moment_of_the_cell_μB": 0.42, "largest_move_of_a_slab_atom_Å": 0.09, "wavenumbers_cm-1": "282i 27 44 65 110 160 214 428 531 723 1323 1364 2987 3160 3203", "structure_Å": "C1 0.00 0.00 2.96; H2 -0.68 0.51 2.28; H3 0.19 0.42 3.94; H4 0.73 -0.70 2.55; I5 -1.84 -2.14 2.29; Al(s) -0.38 -3.47 -0.03; Rh(s) -1.34 -1.01 -0.17; Rh(s) -3.01 -3.40 -0.13"}}, "notes": ["No barrier was sought between the gas and its adsorbed state."], "run_times": ["a search for a fragment's poses with the learned potential PET-MAD (69 atoms): 68 s on 16 vCPUs (AMD EPYC).", "a search for a step's saddles with the learned potential PET-MAD (69 atoms): 617 s on 16 vCPUs (AMD EPYC).", "rev-vdW-DF2 search for a saddle and its ends in our DFT code, with the learned potential PET-MAD choosing the steps, 2 runs (69 atoms): 593 to 763 s each on 16 vCPUs (AMD EPYC, Intel Xeon).", "rev-vdW-DF2 relaxation of a slab in our DFT code (64 atoms): 21 s on 16 vCPUs (AMD EPYC).", "rev-vdW-DF2 single point on a slab in our DFT code, with a search for lower electronic states, 3 runs (64 to 69 atoms): 12 to 379 s each on 16 vCPUs (AMD EPYC, Intel Xeon).", "r²SCAN+rVV10 single point on a slab in our DFT code, with a search for lower electronic states, 2 runs (64 to 69 atoms): 72 to 188 s each on 16 vCPUs (AMD EPYC).", "optB88-vdW single point on a slab in our DFT code, with a search for lower electronic states, 2 runs (64 to 69 atoms): 21 to 141 s each on 16 vCPUs (AMD EPYC).", "RPBE single point on a slab in our DFT code, with a search for lower electronic states, 2 runs (64 to 69 atoms): 18 to 197 s each on 16 vCPUs (AMD EPYC).", "searches for saddles and their ends with a learned potential, and not DFT (69 atoms): 35 s on one shared H100.", "rev-vdW-DF2 force constants of an adsorbate by finite differences in our DFT code (69 atoms): 345 s on 16 vCPUs (AMD EPYC)."]}